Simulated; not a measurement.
{"formula": "Co2MnS4", "space_group": "P4_122", "property": "relaxed structure and formation energy", "method": {"name": "r²SCAN", "program": "dft", "known_error": "On magnetic metals in our tests, it missed measured formation enthalpies by 0.08 eV per atom and volumes by 2% on average. Its competing phases and elements may have used any of our builds. Put on one zero, their energies agreed within 0.13 meV per atom in nine of ten, but about one magnetic run in fifty ended in another state."}, "notes": ["A learned potential took the relaxation's first steps, and DFT finished it. No distortion of lower symmetry was looked for, except any that an order of spins or orbitals brings, so the crystal may be unstable against one.", "The hull is built from a list of measured and predicted phases of these elements, in the same method. Most of those were relaxed by a learned potential and then loosely by DFT, which in a few left the potential's cell as it was.", "In our tests the cohesive energies of 22 transition metals missed by 0.4 eV per atom on average, and a compound carries its elements' errors in proportion.", "The states at the Fermi level are averaged over about 0.1 eV.", "A label such as Co1 counts that element's sites, in the structure's order.", "Without a U, r²SCAN can turn an insulating sulfide or selenide with moments into a metal, as r²SCAN did GaV₄S₈ in our tests, though most such metals had no gap in HSE06 either.", "r²SCAN can give a metal moments that are too large, or that the real one lacks, and can choose the wrong order."], "values": {"formation_energy_eV_per_atom": -0.659, "energy_above_hull_meV_per_atom": 30, "cohesive_energy_eV_per_atom": 4.16, "band_gap_eV": 0.0, "states_at_fermi_level_per_eV_per_atom": 0.32, "unenhanced_sommerfeld_coefficient_mJ_per_K2_per_mol_of_atoms": 0.76, "density_g_per_cm3": 4.47, "volume_Å3_per_atom": 15.97, "magnetic_order": "ferrimagnetic", "kind_of_order_is_decided_in_this_method": true, "net_moment_μB_per_formula_unit": 1.0, "dimensions_of_bonding": 3, "is_polar": false, "nearest_neighbours_Å": {"Co–S": 2.22, "Mn–S": 2.38}, "neighbours": {"Co1": "6 S (2 at 2.27, 2 at 2.28 and 2 at 2.29 Å) [CoS₆ octahedron, angles 84 to 94°]", "Co2": "4 S (2 at 2.22 and 2 at 2.23 Å) [CoS₄ tetrahedron]", "Mn": "6 S (4 at 2.38 and 2 at 2.40 Å) [MnS₆ octahedron, angles 84 to 98°]", "S1": "3 Co (1 at 2.22, 1 at 2.27 and 1 at 2.28 Å) and 1 Mn at 2.38 Å", "S2": "2 Co at 2.23 and 2.29 Å and 2 Mn at 2.38 and 2.40 Å"}, "shortest_distances_of_other_pairs_Å": {"Co–Co": 3.39, "Co–Mn": 3.4, "Mn–Mn": 3.43}, "lowest_mixture_of_other_formulas": [{"formula": "Co3S4", "space_group": "Fd-3m", "share_of_atoms": 0.5, "formation_energy_eV_per_atom": -0.541, "structure_is_from": "the Materials Project"}, {"formula": "MnS", "space_group": "F-43m", "share_of_atoms": 0.286, "formation_energy_eV_per_atom": -1.12, "structure_is_from": "the Materials Project"}, {"formula": "CoS2", "space_group": "Pa-3", "share_of_atoms": 0.214, "formation_energy_eV_per_atom": -0.46, "structure_is_from": "the Materials Project"}], "energy_above_that_mixture_meV_per_atom": 30}, "structure": {"cell": {"a": 6.822, "c": 9.607}, "sites": [["Co", "4a", 0, 0.2477, 0], ["Co", "4c", 0.2451, 0.2451, 0.375], ["Mn", "4b", 0.5, 0.2455, 0], ["S", "8d", 0.0161, 0.2379, 0.7635], ["S", "8d", 0.2403, 0.483, 0.9971]], "relaxed_in": "r²SCAN", "before_relaxation": {"source": "a calculated one from the Open Quantum Materials Database", "space_group": "P4_122", "cell": {"a": 6.664, "c": 9.425}, "sites": [["Co", "4a", 0, 0.256, 0], ["Co", "4c", 0.2425, 0.2425, 0.375], ["Mn", "4b", 0.5, 0.2519, 0], ["S", "8d", 0.0153, 0.2424, 0.7594], ["S", "8d", 0.2447, 0.4941, 0.9974]]}}, "notes_on_the_results": {"notes": ["Through its 6 S, Co1 shares edges with 2 Co and 4 Mn, and corners with 6 Co (Co–S–Co 123 to 126°). Through its 4 S, Co2 shares corners with 6 Co (Co–S–Co 123 to 126°) and 6 Mn. Through its 6 S, Mn shares edges with 4 Co and 2 Mn, and corners with 6 Co.", "The formation energy is relative to ferromagnetic fcc Co (lower in r²SCAN than its usual form), antiferromagnetic δ-Mn (lower in r²SCAN than its usual form) and orthorhombic S₈.", "Another structure of this formula, one built by analogy with a form of NiCo₂S₄, in space group Fd-3m, lies 18 meV per atom below the crystal. That structure has a formation energy of −0.677 eV per atom and 16.2 Å³ per atom, and is listed with 14 atoms in its primitive cell. On its own mesh of k-points, that structure's gap is 1.0 eV in r²SCAN (a full calculation may find another magnetic order, and a gap that differs by about 1 eV).", "The MnS in the mixture lies 45 meV per atom below its usual form, which is in space group Fm-3m (COD 9008675)."]}, "run_times": {"relaxation_and_ground_state": ["The learned potential PET-OMat, first guess at the structure, which DFT may not use (28 atoms): 11 s on 4 vCPUs (AMD EPYC).", "r²SCAN single point (28 atoms, 36 k-points, spin-polarised): 44 s on 4 vCPUs (AMD EPYC).", "r²SCAN single point, 64 runs (spin-polarised): from 22 s to 98 s (both of those: 28 atoms, 96 k-points, light settings) on 16 vCPUs (AMD EPYC), summing to 53 min.", "r²SCAN relaxation, with its SCF unconverged (28 atoms, 96 k-points, spin-polarised, 1 step): 7.3 min on 16 vCPUs (AMD EPYC).", "r²SCAN relaxation (28 atoms, 96 k-points, spin-polarised, 6 steps): 20 min on 16 vCPUs (AMD EPYC).", "r²SCAN single point with band energies, 2 runs (28 atoms, 192 k-points, spin-polarised): 49 s (bands at 3 k-points) and 90 s (bands at 78 k-points) on 16 vCPUs (AMD EPYC).", "Together these used 22 vCPU-hours."]}}